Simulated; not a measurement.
{"formula": "UI2Cl", "space_group": "Cmcm", "property": "Bader charges", "method": {"name": "r²SCAN+rVV10, with Bader's analysis of the density", "program": "our DFT code", "known_error": "In our tests on over 100 crystals, our DFT code's and VASP's mean charges of an element differed by 0.01 e in the median, and by about 0.3 e at most, in perchlorates, where our DFT code's match a calculation with all the electrons."}, "notes": ["A Bader charge is not an oxidation state: in a salt it's usually smaller, and in an alloy it also counts how the atoms share the space.", "Our own script averages the atoms' charges, and gives any maximum of the density on a bond between two like atoms of a non-metal or metalloid to those atoms.", "The values leave out spin–orbit coupling.", "The remaining notes are on the crystal's structure and ground state.", "A partly filled 5f shell has several states in r²SCAN, and a calculation can end in one that is up to 0.1 eV per atom above the lowest, with another gap and another ranking of the magnetic orders.", "The ground state's moments on uranium are the spins alone, without the orbital moments that spin–orbit coupling brings. The real moments on uranium, and their order, may be quite different, or they may vanish.", "r²SCAN puts the filled 5f levels of uranium too high and the empty ones too low, so the real gap may be much wider than r²SCAN's, as it was by 1.5 to 2 eV in our tests of three dioxides.", "The ground state's two gaps alone don't show whether spin–orbit coupling has inverted the bands.", "r²SCAN+rVV10 can choose the wrong magnetic order, or give one to a crystal that really has none."], "caution": "The crystal's structure or ground state is in some doubt; see the notes after the results.", "values": {"mean_charges_e": {"U": 1.92, "I": -0.6, "Cl": -0.71}, "mean_basin_volumes_Å3": {"U": 22.4, "I": 43.0, "Cl": 31.3}}, "structure": {"cell": {"a": 4.184, "b": 13.682, "c": 9.779}, "sites": [["U", "4c", 0, 0.2384, 0.25], ["I", "8f", 0, 0.137, 0.562], ["Cl", "4c", 0, 0.6054, 0.25]], "relaxed_in": "r²SCAN+rVV10", "starting_structure": "a calculated one from the Alexandria database"}, "ground_state": {"method": "r²SCAN+rVV10", "program": "our DFT code", "energy_above_hull_meV_per_atom": 16, "magnetic_order": "ferromagnetic", "kind_of_order_is_decided_in_this_method": false}, "notes_on_the_results": {"notes": ["The remaining notes are on the crystal's structure and ground state.", "The magnetic order is undecided, since the lowest states are too close to rank with confidence.", "The gap depends on the order: in r²SCAN+rVV10 and on the same k-points, another state, with opposed spins and no net moment, has a gap that is 0.11 eV wider."]}, "run_times": {"this_property": ["Our DFT code, r²SCAN+rVV10 single point with Bader charges (8 atoms, 192 k-points, spin-polarised): 65 s on 16 vCPUs (Intel Xeon)."]}}